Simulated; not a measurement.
{"formula": "BiSb3Te6", "space_group": "Cm", "property": "point defect", "of": {"defect": "interstitial Sb"}, "method": {"name": "HSE06 supercell at one k-point, with the atoms held where r²SCAN+rVV10 left them after a search in PBEsol, and corrected for its size", "program": "VASP 6.6.1, with our DFT code for the band gap and the permittivities, and pydefect 0.10.1 for the correction", "known_error": "This sort of defect wasn't checked systematically, but donors' levels deeper than 0.1 eV were 0.3 eV from measured ones on average, and anion vacancies' 0.5 eV."}, "notes": ["The search stops at a charge of +3, though the defect has more electrons to lose. So a level may be missing where the Fermi level is low.", "Each charge's spin was chosen in PBEsol, at a k-point that splits degenerate levels, so a higher one may be the true one. Only its likeliest places were calculated, so a lower one may have been missed. Only the nearest neighbours are listed, so longer bonds may be left out.", "The remaining notes are on the crystal's structure and ground state.", "The ground state's two gaps alone don't show whether spin–orbit coupling has inverted the bands.", "Without spin–orbit coupling, the gap in r²SCAN+rVV10 of a compound of Pb, Bi or Po can be far wider than the real one, as it is in PbTe and Bi₂Te₃.", "With spin–orbit coupling a gap in r²SCAN+rVV10 is usually too narrow, unless the bands are inverted, so it needn't be nearer the real one than the gap without."], "caution": "Some of these results are doubtful; see the notes after them.", "structure": {"cell": {"a": 20.88, "b": 4.313, "c": 7.473, "beta": 96.87}, "sites": [["Bi", "2a", 0, 0, 0], ["Sb", "2a", 0.1931, 0, 0.3981], ["Sb", "2a", 0.4961, 0, 0.5022], ["Sb", "2a", 0.6881, 0, 0.8981], ["Te", "2a", 0.095, 0, 0.6962], ["Te", "2a", 0.2715, 0, 0.0896], ["Te", "2a", 0.4147, 0, 0.7988], ["Te", "2a", 0.5965, 0, 0.2028], ["Te", "2a", 0.7718, 0, 0.5937], ["Te", "2a", 0.9153, 0, 0.3132]], "relaxed_in": "r²SCAN+rVV10", "starting_structure": "a calculated one from the Alexandria database"}, "values": {"host_band_gap_eV": 0.52}, "ground_state": {"method": "r²SCAN+rVV10", "program": "our DFT code", "energy_above_hull_meV_per_atom": 0, "magnetic_order": "none"}, "notes_on_the_results": {"notes": ["Charges from +3 to −1 were calculated, in a supercell of 50 atoms whose images lie 11.4 Å apart. There, at one mean-value k-point, away from Γ, VASP relaxed 20 defect structures with PBEsol, and then, with r²SCAN+rVV10, the best at each charge that the defect held. A relaxation stops, often at its first step in the second functional, once it is predicted to gain under 4 meV more in the first or 8 meV in the second, and that gain is counted. One that runs out of steps may have up to 50 meV left. The size correction (after Kumagai and Oba) uses a static permittivity of 24 to 196 by axis, from our DFT code's perturbation theory with r²SCAN. That functional gives this crystal a direct gap of only 0.38 eV, so the permittivity is a rough one, from a coarse k-mesh that avoids the points of high symmetry.", "VASP then ran HSE06 on five of the defect's structures and on the perfect cell, with the atoms held. Those are the states that were stable in r²SCAN or might become so, and the hybrid hasn't tested any other charge. The valence-band top is the perfect cell's highest level, moved by r²SCAN's step from its k-point to the true top, and the gap of 0.5 eV is HSE06's by our DFT code. These values leave out spin–orbit coupling, which narrows the ground state's gap by 0.29 eV.", "A carrier is widely spread in the hybrid. In so small a cell its exchange with itself and the size correction then make its level too deep, so that isn't settled.", "As the Fermi level rises through the gap, the defect's charge seems to go from +3 to 0. (+3/0) isn't settled, and came out 0.48 eV above the valence-band top and 0.03 eV below the conduction-band bottom. It takes more than one electron at once, but there the charge +2 lies 0.02 eV higher by a hydrogen-like estimate and +1 lies 0.05 eV higher by a hydrogen-like estimate, so near that a negative U isn't shown. No negative state was found to be stable in the gap (though the crossing (0/−1) lies only 0.16 eV inside the conduction band).", "Counting from the valence-band top, the study from r²SCAN+rVV10's energies, in the same gap, has (+3/0) at 0.46 eV.", "At a charge of +3, it has 6 Te at 2.99 to 3.02 Å, 1 Bi at 3.53 Å and 1 Sb at 3.53 Å. At a charge of 0, with one unpaired electron and 33% of the atoms' spin on one Sb, it has 1 Sb at 2.85 Å and 6 Te at 2.93 to 3.46 Å.", "At a charge of 0 a carrier has a wide orbital, which in so small a cell gains up to 0.08 eV too much by exchange with itself, so it may be bound that much less."]}, "run_times": {"this_property": ["Our DFT code, r²SCAN single point, 2 runs (10 atoms): 8 s (36 k-points) and 26 s (135 k-points) on 4 vCPUs (AMD EPYC).", "Our DFT code, r²SCAN single point with band energies (10 atoms, 80 k-points, bands at 130 k-points): 25 s on 16 vCPUs (AMD EPYC).", "Our DFT code, r²SCAN single point with band energies, 3 runs (10 atoms): from 19 s (64 k-points, bands at 4 k-points) to 23 s (80 k-points, bands at 5 k-points) on 4 vCPUs (AMD EPYC), summing to 63 s.", "Our DFT code, HSE06 single point with band energies (10 atoms, 64 k-points, bands at 6 k-points): 6.8 min on 16 vCPUs (AMD EPYC).", "Our DFT code, r²SCAN DFPT permittivity and Born charges with their ground state (10 atoms, 25 k-points): 2.1 min on 16 vCPUs (AMD EPYC).", "Our DFT code, r²SCAN DFPT Γ-point phonons with their ground state (10 atoms, 25 k-points): 9.8 min on 16 vCPUs (AMD EPYC).", "pydefect, finite-size charge corrections, 26 runs: 2 to 4 s each on 4 vCPUs, summing to 69 s.", "Its runs, timed or not, include those on the perfect crystal, and the semilocal search for the defect's structures."]}}